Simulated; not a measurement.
{"formula": "BaTe2", "space_group": "Pnma", "property": "relaxed structure and formation energy", "method": {"name": "r²SCAN+rVV10", "program": "dft", "known_error": "On compounds with a large volume per atom in our tests, it missed measured formation enthalpies by 0.06 eV per atom and volumes by 1.7% on average. Its competing phases and elements may have used any of our builds. Put on one zero, their energies agreed within 0.13 meV per atom in nine of ten, but about one magnetic run in fifty ended in another state."}, "notes": ["A learned potential took the relaxation's first steps, and DFT finished it. No distortion of lower symmetry was looked for, except any that an order of spins or orbitals brings, so the crystal may be unstable against one.", "The values with spin–orbit coupling rest on a further run, with no atom moved. All the others leave it out.", "The hull is built from a list of measured and predicted phases of these elements, in the same method. Most of those were relaxed by a learned potential and then loosely by DFT, which in a few left the potential's cell as it was.", "A label such as Te1 counts that element's sites, in the structure's order.", "The formation energy is relative to bcc Ba and trigonal Te.", "Without spin–orbit coupling, a narrow gap in r²SCAN+rVV10 of a compound of Sb, Te, Hg or Tl can be too wide as well as too narrow.", "With spin–orbit coupling a gap in r²SCAN+rVV10 is usually too narrow, so it needn't be nearer the real one than the gap without."], "caution": "Some of these results are doubtful; see the notes after them.", "values": {"formation_energy_eV_per_atom": -1.426, "energy_above_hull_meV_per_atom": 6, "cohesive_energy_eV_per_atom": 3.84, "band_gap_eV": 0.7, "gap_is_direct": false, "least_direct_gap_eV": 0.86, "density_g_per_cm3": 5.96, "volume_Å3_per_atom": 36.44, "magnetic_order": "none", "formation_energy_with_spin_orbit_eV_per_atom": -1.423, "band_gap_with_spin_orbit_eV": 0.58, "least_direct_gap_with_spin_orbit_eV": 0.64, "dimensions_of_bonding": 3, "is_polar": false, "nearest_neighbours_Å": {"Te–Te": 3.02, "Ba–Te": 3.5}, "neighbours": {"Ba": "9 Te at 3.50 to 3.65 Å", "Te1": "4 Te (2 at 3.02 and 2 at 3.41 Å, the nearest two 98° apart) and 4 Ba (1 at 3.63 and 3 at 3.65 Å)", "Te2": "2 Te at 3.41 Å and 5 Ba (2 at 3.50, 2 at 3.52 and 1 at 3.59 Å)"}, "lowest_mixture_of_other_formulas": [{"formula": "BaTe3", "space_group": "P-42_1m", "share_of_atoms": 0.667, "formation_energy_eV_per_atom": -1.085, "structure_is_from": "the Materials Project"}, {"formula": "BaTe", "space_group": "Fm-3m", "share_of_atoms": 0.333, "formation_energy_eV_per_atom": -2.114, "structure_is_from": "the Materials Project"}], "energy_above_that_mixture_meV_per_atom": 2}, "structure": {"cell": {"a": 8.28, "b": 4.543, "c": 11.625}, "sites": [["Ba", "4c", 0.1851, 0.25, 0.1484], ["Te", "4c", 0.1018, 0.25, 0.455], ["Te", "4c", 0.1359, 0.25, 0.8416]], "relaxed_in": "r²SCAN+rVV10", "before_relaxation": {"source": "a calculated one from the Alexandria database", "space_group": "Pnma", "cell": {"a": 8.353, "b": 4.581, "c": 11.793}, "sites": [["Ba", "4c", 0.184, 0.25, 0.1486], ["Te", "4c", 0.102, 0.25, 0.4553], ["Te", "4c", 0.1389, 0.25, 0.8425]]}}, "notes_on_the_results": {"notes": ["With a gap as narrow as this crystal's, r²SCAN+rVV10 can put the wrong valley lowest, as it does in Ge.", "Through its 9 Te, Ba shares faces with 4 Ba, edges with 8 Ba, and corners with 4 Ba.", "The crystal lies 6 meV per atom above another structure of this formula, one from the Materials Project in space group I4/mcm. That structure has a formation energy of −1.433 eV per atom and 38.5 Å³ per atom, and is listed with 6 atoms in its primitive cell. On its own mesh of k-points, that structure's gap is 0.7 eV in r²SCAN+rVV10 (a full calculation, which looks between those k-points, may find it up to 1 eV narrower, or closed). The Materials Project or the COD lists a sample in that space group.", "No moments survive from a start with parallel spins.", "The band gap is indirect, from a point near k = (0, 0.15, 0) to the zone-boundary point k = (0.5, 0, 0.5). The least direct gap lies at a point near k = (0.33, 0, 0). Here k is in the reciprocal axes of the conventional cell."]}, "run_times": {"relaxation_and_ground_state": ["The learned potential PET-MAD, first guess at the structure, which DFT may not use (12 atoms): 12 s on 4 vCPUs (AMD EPYC).", "r²SCAN+rVV10 single point, 2 runs (12 atoms): 12 s (36 k-points) and 28 s (30 k-points, spin-polarised) on 4 vCPUs (AMD EPYC).", "r²SCAN+rVV10 relaxation, 2 runs (12 atoms): 11 s (96 k-points, 2 steps) and 20 s (40 k-points, 7 steps) on 16 vCPUs (AMD EPYC).", "r²SCAN+rVV10 single point with band energies, 2 runs (12 atoms, 60 k-points): 7 s (bands at 25 k-points) and 11 s (bands at 92 k-points) on 16 vCPUs (AMD EPYC).", "r²SCAN+rVV10 single point with band energies (12 atoms, 60 k-points, bands at 10 k-points): 19 s on 4 vCPUs (AMD EPYC).", "r²SCAN+rVV10+SOC single point with band energies, 2 runs (12 atoms, 36 k-points): 22 s (bands at 16 k-points) and 47 s (with a search for the band edges over many further k-points) on 16 vCPUs (AMD EPYC).", "Together these used 36 vCPU-minutes."]}}